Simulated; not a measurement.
{"material": "amorphous SiO₂/largely crystalline HfO₂ with an oxide layer of 75% V and 25% Nb", "family": "dipole layers between amorphous silica and largely crystalline hafnia", "design": {"dopant": "V", "codopant": "Nb", "share": 25}, "added_cations_1e14_per_cm2": {"Nb": 1.81, "V": 5.44}, "method": "Learned potentials made this structure. NEP89 quenched the two films, and PET-MAD relaxed them, and then, with every mass set to 25 u, melted the middle of the stack at 5000 K, held it at 3200 K for 4.5 ps, cooled it to 1400 K in 9 ps and then to 100 K, and relaxed it. r²SCAN at 500 eV (PAW, Γ point, dipole correction) then relaxed it for up to 12 steps, towards 0.12 eV/Å. Atoms tagged 0 stayed where the potentials put them, and those tagged 2 moved as one body. The undoped stacks' and crystalline oxides' values were calculated beforehand in the DFT code, with the same PAW files. A threshold shift is the vacuum step of a blank, which is the same stack with a layer of HfO₂, less this stack's.", "check_against_measurements": "This method missed its check: for six elements, differences between mean shifts were 0.32 V off, where 0.25 was allowed and predicting no change gives 0.44. That supports a large change's direction, and not its size. The other quantities are unchecked. No measured shift was compared for Nb. No measured shift was compared for V.", "limits": "There is no silicon channel, gate metal or fixed charge, and the layer was put at the interface by hand. The potentials have no explicit long-range electrostatics. PET-MAD's energies favour large dipoles more than r²SCAN's do, so it probably exaggerates differences between layers. The slab's free faces can set its gap. The melt's height is fixed by an assumed volume for each oxide, which the added thickness mostly repeats.", "note": "This is one small glass. Its step scatters from glass to glass by 0.6 to 1.2 V, depending on the layer, so only the mean of many is a prediction. A state's shares are as the DFT code divides it among the atoms, and another division would give other shares.", "zero_of_the_shifts": "The blank only adds HfO₂ to HfO₂, which should shift nothing, yet its vacuum step lies 0.26 ± 0.05 V from that of the stack with no layer, for an unknown cause. So the zero of these shifts is unsure by about that much, and those from the blank were mostly more negative than the measured ones.", "threshold_shift_of_all_cells_V": {"mean": -0.271, "standard_error": 0.072, "cells": 125, "mean_from_the_stack_with_no_layer": -0.012}, "r2SCAN": {"vacuum_step_hafnia_less_silica_eV": -1.31, "slab_gap_eV": 2.377, "highest_filled_state_shares": {"O": 0.96, "Si": 0.0, "Hf": 0.04, "V": 0.0, "Nb": 0.0}, "lowest_empty_state_shares": {"O": 0.25, "Si": 0.0, "Hf": 0.01, "V": 0.73, "Nb": 0.01}, "threshold_shift_V": -0.585, "largest_force_left_eV_per_angstrom": 0.118, "dopants": {"Nb": {"effective_coordination_number": 5.12, "oxygen_bond_angstrom": 1.947, "share_of_its_oxygens_on_Si": 0.09, "share_of_its_oxygens_on_Hf": 0.82}, "V": {"effective_coordination_number": 3.66, "oxygen_bond_angstrom": 1.705, "share_of_its_oxygens_on_Si": 0.27, "share_of_its_oxygens_on_Hf": 0.36}}, "Si_O_Si_bridges": 44, "oxygens_on_one_Si": 8, "O_O_bonds": 0}, "structure_from_the_learned_potentials": {"cell_angstrom": [10.5, 10.5, 30.0], "elements": "O O O O Si Si O Si Si Si Si O O Si O O O O Si O O O Si O O O Si Si O Si Si Si Si O O O O Si O O O Si O Si O O O O Si O O O O O O Si Si O Si O O O O O Si O O O O Si O O Hf O O O O O O O O O O O O O O Hf O Hf O Hf O O Hf O O O O O Hf Hf O Hf O O O O O Hf O Hf Hf Hf O Hf O Hf O Hf O O O O O O Hf Hf Hf O Hf O O O Hf Hf Hf O O O O Hf Hf O V O O O O O V O V O Nb O O O V Nb O O V O O V O O O O O O", "tags": "1110011010111111010010010010010001010111011110111000001101001110101001011121111211222112221122121211212122222221122212121212111222121121211211121111111111111111111111111111", "positions_angstrom": [[1.466, 3.403, 11.071], [9.501, 6.985, 11.441], [0.751, 6.658, 13.503], [1.158, 9.436, 7.36], [10.282, 9.322, 8.166], [8.057, 6.442, 11.95], [7.144, 2.478, 12.484], [3.871, 9.848, 6.674], [0.532, 2.456, 12.07], [7.702, 5.45, 6.625], [3.928, 0.151, 9.562], [4.347, 6.837, 11.003], [1.339, 6.064, 10.951], [7.893, 9.093, 13.332], [2.757, 6.655, 15.796], [10.376, 2.45, 16.523], [6.388, 6.367, 6.426], [0.734, 0.85, 11.85], [8.786, 3.986, 9.018], [4.925, 8.612, 6.504], [10.245, 4.507, 9.444], [4.45, 1.598, 8.995], [5.206, 7.167, 7.187], [9.527, 2.71, 11.593], [5.641, 7.363, 8.752], [8.546, 9.056, 5.586], [4.464, 7.282, 12.547], [4.771, 2.083, 7.482], [7.656, 3.997, 5.891], [1.242, 4.709, 10.067], [1.164, 9.407, 5.748], [3.706, 4.853, 8.082], [9.131, 0.048, 5.989], [4.884, 4.963, 9.26], [3.899, 6.18, 7.147], [7.735, 3.667, 10.199], [9.299, 10.493, 7.619], [2.031, 7.182, 14.442], [7.358, 9.91, 12.024], [8.371, 3.936, 15.249], [9.624, 7.906, 7.705], [1.128, 10.049, 10.944], [1.085, 8.642, 11.758], [8.145, 3.471, 11.74], [5.204, 10.12, 10.42], [0.422, 7.996, 5.34], [2.632, 10.499, 10.51], [6.894, 6.37, 10.812], [5.491, 6.316, 9.969], [3.931, 3.467, 7.25], [6.352, 2.299, 7.35], [4.395, 0.877, 6.439], [0.125, 0.099, 5.282], [2.744, 9.601, 5.489], [8.248, 0.918, 16.271], [5.666, 2.348, 13.076], [9.46, 7.758, 6.07], [1.453, 8.68, 14.859], [7.792, 2.586, 6.696], [8.871, 6.288, 5.85], [8.227, 4.914, 12.492], [3.815, 1.155, 19.025], [7.695, 7.492, 13.143], [8.246, 1.367, 5.707], [5.729, 10.048, 11.938], [8.867, 2.793, 7.908], [0.467, 2.859, 13.662], [2.251, 5.004, 8.781], [7.91, 5.144, 8.231], [0.562, 7.102, 11.929], [3.472, 9.816, 8.262], [0.121, 9.708, 9.7], [1.957, 2.528, 19.399], [3.042, 5.994, 21.021], [1.467, 9.446, 24.715], [6.68, 2.756, 17.292], [0.44, 9.342, 20.477], [4.892, 0.42, 16.298], [8.432, 7.493, 19.165], [6.709, 5.948, 24.718], [3.361, 9.438, 20.948], [4.756, 4.854, 15.759], [1.781, 7.696, 22.898], [9.525, 9.451, 24.665], [9.521, 5.955, 24.672], [5.683, 2.982, 14.596], [0.429, 2.447, 20.792], [5.562, 0.698, 24.286], [4.312, 4.205, 22.705], [8.154, 5.951, 23.196], [5.842, 9.206, 20.784], [4.455, 7.693, 20.484], [4.312, 0.698, 22.7], [7.037, 4.2, 22.902], [7.062, 5.912, 19.385], [7.036, 0.699, 22.902], [5.618, 6.01, 20.866], [4.268, 5.958, 24.663], [8.397, 5.912, 21.102], [2.825, 4.719, 13.881], [5.566, 4.2, 24.289], [4.84, 0.496, 20.693], [7.036, 7.7, 22.904], [4.523, 4.168, 20.636], [1.785, 0.698, 22.898], [9.564, 0.7, 22.712], [9.523, 2.449, 24.666], [6.71, 9.45, 24.718], [1.782, 4.202, 22.892], [2.9, 9.447, 23.182], [4.268, 9.451, 24.655], [9.832, 0.692, 20.461], [0.818, 9.36, 18.429], [0.319, 0.698, 24.293], [9.563, 4.202, 22.713], [5.561, 7.699, 24.29], [6.508, 0.618, 19.318], [0.32, 4.198, 24.293], [6.569, 5.672, 17.152], [0.317, 7.697, 24.296], [6.993, 9.331, 17.21], [1.466, 5.944, 24.716], [8.468, 9.481, 21.015], [1.466, 2.452, 24.709], [8.372, 4.322, 19.127], [3.157, 4.268, 19.077], [7.091, 2.591, 19.406], [2.902, 5.949, 23.184], [8.152, 9.45, 23.194], [4.269, 2.45, 24.654], [9.731, 4.151, 20.588], [6.71, 2.449, 24.713], [2.516, 1.889, 17.008], [3.078, 2.552, 21.059], [8.154, 2.449, 23.192], [9.809, 7.62, 20.628], [2.901, 2.451, 23.18], [5.637, 2.429, 20.898], [8.388, 2.445, 21.072], [9.564, 7.696, 22.712], [0.462, 5.898, 20.883], [4.461, 6.553, 16.937], [7.267, 9.199, 19.282], [4.311, 7.698, 22.702], [3.49, 0.649, 17.386], [4.596, 3.415, 12.494], [5.198, 8.703, 12.645], [0.958, 0.808, 19.007], [0.738, 4.248, 19.037], [5.208, 0.822, 12.818], [9.469, 1.058, 17.253], [8.974, 1.81, 18.781], [10.154, 3.525, 15.161], [0.205, 10.29, 16.535], [6.664, 4.054, 16.103], [3.081, 7.51, 13.272], [0.391, 4.837, 15.597], [2.676, 9.656, 17.574], [5.976, 9.559, 15.966], [1.843, 5.804, 19.464], [5.864, 4.22, 19.177], [5.178, 6.026, 13.339], [4.386, 4.543, 13.922], [9.298, 9.971, 18.563], [9.394, 9.518, 13.766], [10.335, 9.118, 15.243], [5.807, 7.614, 18.829], [0.767, 7.349, 18.862], [3.382, 6.877, 18.666], [5.032, 8.15, 15.92], [9.639, 7.913, 15.997], [6.922, 9.631, 14.532]]}, "structure_after_r2SCAN": {"cell_angstrom": [10.5, 10.5, 30.0], "elements": "O O O O Si Si O Si Si Si Si O O Si O O O O Si O O O Si O O O Si Si O Si Si Si Si O O O O Si O O O Si O Si O O O O Si O O O O O O Si Si O Si O O O O O Si O O O O Si O O Hf O O O O O O O O O O O O O O Hf O Hf O Hf O O Hf O O O O O Hf Hf O Hf O O O O O Hf O Hf Hf Hf O Hf O Hf O Hf O O O O O O Hf Hf Hf O Hf O O O Hf Hf Hf O O O O Hf Hf O V O O O O O V O V O Nb O O O V Nb O O V O O V O O O O O O", "tags": "1110011010111111010010010010010001010111011110111000001101001110101001011121111211222112221122121211212122222221122212121212111222121121211211121111111111111111111111111111", "positions_angstrom": [[1.447, 3.361, 11.06], [9.458, 6.918, 11.421], [0.665, 6.582, 13.475], [1.158, 9.436, 7.36], [10.282, 9.322, 8.166], [8.032, 6.33, 11.928], [7.118, 2.358, 12.404], [3.871, 9.848, 6.674], [0.508, 2.404, 12.052], [7.702, 5.45, 6.625], [3.918, 0.148, 9.555], [4.305, 6.755, 10.95], [1.326, 6.023, 10.953], [7.807, 8.934, 13.289], [2.611, 6.463, 15.74], [10.176, 2.198, 16.446], [6.388, 6.367, 6.426], [0.737, 0.801, 11.866], [8.786, 3.986, 9.018], [4.925, 8.612, 6.504], [10.24, 4.497, 9.451], [4.45, 1.598, 8.995], [5.206, 7.167, 7.187], [9.513, 2.623, 11.528], [5.641, 7.363, 8.752], [8.546, 9.056, 5.586], [4.4, 7.157, 12.504], [4.771, 2.083, 7.482], [7.656, 3.997, 5.891], [1.242, 4.677, 10.062], [1.164, 9.407, 5.748], [3.706, 4.853, 8.082], [9.131, 0.048, 5.989], [4.907, 4.929, 9.223], [3.899, 6.18, 7.147], [7.719, 3.63, 10.168], [9.299, 10.493, 7.619], [1.959, 7.071, 14.402], [7.304, 9.728, 11.961], [8.279, 3.795, 15.212], [9.624, 7.906, 7.705], [1.126, 10.01, 10.946], [1.054, 8.589, 11.744], [8.125, 3.37, 11.694], [5.189, 10.053, 10.367], [0.422, 7.996, 5.34], [2.63, 10.471, 10.514], [6.874, 6.293, 10.792], [5.486, 6.282, 9.938], [3.931, 3.467, 7.25], [6.352, 2.299, 7.35], [4.395, 0.877, 6.439], [0.125, 0.099, 5.282], [2.744, 9.601, 5.489], [8.024, 0.689, 16.165], [5.632, 2.221, 12.977], [9.46, 7.758, 6.07], [1.423, 8.589, 14.812], [7.792, 2.586, 6.696], [8.871, 6.288, 5.85], [8.214, 4.803, 12.462], [3.54, 0.881, 18.906], [7.631, 7.33, 13.143], [8.246, 1.367, 5.707], [5.682, 9.918, 11.882], [8.867, 2.793, 7.908], [0.391, 2.801, 13.641], [2.251, 5.004, 8.781], [7.91, 5.144, 8.231], [0.517, 7.051, 11.903], [3.472, 9.816, 8.262], [0.119, 9.698, 9.701], [1.661, 2.247, 19.284], [2.74, 5.694, 20.907], [1.168, 9.154, 24.597], [6.493, 2.538, 17.167], [0.152, 9.059, 20.375], [4.645, 0.141, 16.183], [8.142, 7.221, 19.065], [6.41, 5.655, 24.6], [3.071, 9.155, 20.819], [4.634, 4.67, 15.656], [1.482, 7.403, 22.78], [9.225, 9.158, 24.547], [9.222, 5.663, 24.554], [5.607, 2.835, 14.495], [0.142, 2.165, 20.682], [5.263, 0.406, 24.168], [4.012, 3.913, 22.587], [7.854, 5.659, 23.078], [5.552, 8.908, 20.649], [4.155, 7.413, 20.362], [4.012, 0.406, 22.582], [6.738, 3.908, 22.784], [6.793, 5.629, 19.288], [6.737, 0.407, 22.784], [5.322, 5.74, 20.736], [3.968, 5.666, 24.545], [8.115, 5.626, 20.984], [2.758, 4.596, 13.739], [5.266, 3.907, 24.171], [4.558, 0.211, 20.579], [6.736, 7.407, 22.786], [4.23, 3.88, 20.514], [1.486, 0.406, 22.78], [9.265, 0.407, 22.594], [9.224, 2.157, 24.548], [6.411, 9.157, 24.6], [1.483, 3.91, 22.774], [2.6, 9.155, 23.064], [3.969, 9.158, 24.537], [9.547, 0.408, 20.359], [0.555, 9.081, 18.334], [0.02, 0.405, 24.175], [9.264, 3.91, 22.595], [5.262, 7.406, 24.172], [6.216, 0.34, 19.195], [0.02, 3.906, 24.175], [6.39, 5.461, 17.096], [0.018, 7.404, 24.178], [6.76, 9.097, 17.104], [1.167, 5.652, 24.598], [8.177, 9.211, 20.894], [1.167, 2.159, 24.591], [8.092, 4.037, 19.025], [2.869, 3.976, 18.952], [6.799, 2.309, 19.288], [2.603, 5.657, 23.066], [7.852, 9.157, 23.076], [3.97, 2.158, 24.536], [9.45, 3.864, 20.481], [6.411, 2.157, 24.595], [2.248, 1.595, 16.877], [2.786, 2.265, 20.936], [7.855, 2.157, 23.074], [9.528, 7.337, 20.52], [2.602, 2.158, 23.062], [5.345, 2.144, 20.778], [8.094, 2.158, 20.952], [9.265, 7.404, 22.594], [0.178, 5.614, 20.776], [4.309, 6.341, 16.893], [6.99, 8.932, 19.164], [4.012, 7.406, 22.584], [3.228, 0.368, 17.27], [4.567, 3.29, 12.386], [5.111, 8.593, 12.595], [0.675, 0.523, 18.908], [0.442, 3.967, 18.928], [5.18, 0.694, 12.763], [9.239, 0.806, 17.159], [8.702, 1.534, 18.674], [10.05, 3.371, 15.162], [-0.015, 10.051, 16.463], [6.54, 3.868, 16.019], [3.016, 7.374, 13.231], [0.318, 4.634, 15.694], [2.426, 9.368, 17.497], [5.773, 9.33, 15.838], [1.554, 5.516, 19.348], [5.573, 3.942, 19.058], [5.123, 5.896, 13.272], [4.316, 4.406, 13.82], [9.03, 9.702, 18.442], [9.314, 9.353, 13.697], [10.258, 8.9, 15.144], [5.5, 7.344, 18.666], [0.485, 7.069, 18.766], [3.103, 6.585, 18.569], [4.886, 7.887, 15.766], [9.631, 7.63, 15.859], [6.815, 9.463, 14.467]]}, "run_times": ["melt and quench of 2 cells with the learned potential PET-MAD, 64 runs (172 atoms): 3,737 to 7,446 s each on 4 vCPUs (AMD EPYC, Intel Xeon).", "r²SCAN relaxation, 128 runs (172 atoms): 113 to 1,363 s each on 16 vCPUs (AMD EPYC, Intel Xeon).", "HSE06 single point, 4 runs (172 atoms): 660 to 1,230 s each on 16 vCPUs (AMD EPYC, Intel Xeon)."]}